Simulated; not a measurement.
{"material": "amorphous SiO₂/largely crystalline HfO₂ with an oxide layer of 75% P and 25% La", "family": "dipole layers between amorphous silica and largely crystalline hafnia", "design": {"dopant": "La", "codopant": "P", "share": 75}, "added_cations_1e14_per_cm2": {"La": 1.81, "P": 5.44}, "method": "Learned potentials made this structure. NEP89 quenched the two films, and PET-MAD relaxed them, and then, with every mass set to 25 u, melted the middle of the stack at 5000 K, held it at 3200 K for 4.5 ps, cooled it to 1400 K in 9 ps and then to 100 K, and relaxed it. r²SCAN at 500 eV (PAW, Γ point, dipole correction) then relaxed it for up to 12 steps, towards 0.12 eV/Å. Atoms tagged 0 stayed where the potentials put them, and those tagged 2 moved as one body. The undoped stacks' and crystalline oxides' values were calculated beforehand in the DFT code, with the same PAW files. A threshold shift is the vacuum step of a blank, which is the same stack with a layer of HfO₂, less this stack's. In trials with P alone, no chain of bonds joined the silica to the hafnia in 3 of 16 cells. The shift of such a cell is that of two separate faces with the oxide between them, and not of a bonded gate stack.", "check_against_measurements": "This method missed its check: for six elements, differences between mean shifts were 0.32 V off, where 0.25 was allowed and predicting no change gives 0.44. That supports a large change's direction, and not its size. The other quantities are unchecked. No measured shift was compared for P.", "limits": "There is no silicon channel, gate metal or fixed charge, and the layer was put at the interface by hand. The potentials have no explicit long-range electrostatics. PET-MAD's energies favour large dipoles more than r²SCAN's do, so it probably exaggerates differences between layers. The slab's free faces can set its gap. The melt's height is fixed by an assumed volume for each oxide, which the added thickness mostly repeats.", "note": "This is one small glass. Its step scatters from glass to glass by 0.6 to 1.2 V, depending on the layer, so only the mean of many is a prediction. A state's shares are as the DFT code divides it among the atoms, and another division would give other shares.", "zero_of_the_shifts": "The blank only adds HfO₂ to HfO₂, which should shift nothing, yet its vacuum step lies 0.26 ± 0.05 V from that of the stack with no layer, for an unknown cause. So the zero of these shifts is unsure by about that much, and those from the blank were mostly more negative than the measured ones.", "threshold_shift_of_all_cells_V": {"mean": -0.51, "standard_error": 0.103, "cells": 127, "mean_from_the_stack_with_no_layer": -0.246}, "r2SCAN": {"vacuum_step_hafnia_less_silica_eV": -0.951, "slab_gap_eV": 3.951, "highest_filled_state_shares": {"O": 0.94, "Si": 0.0, "Hf": 0.06, "P": 0.0, "La": 0.0}, "lowest_empty_state_shares": {"O": 0.38, "Si": 0.0, "Hf": 0.62, "P": 0.0, "La": 0.0}, "threshold_shift_V": -0.744, "largest_force_left_eV_per_angstrom": 0.092, "dopants": {"La": {"effective_coordination_number": 4.56, "oxygen_bond_angstrom": 2.381, "share_of_its_oxygens_on_Si": 0.1, "share_of_its_oxygens_on_Hf": 0.7}, "P": {"effective_coordination_number": 3.89, "oxygen_bond_angstrom": 1.535, "share_of_its_oxygens_on_Si": 0.23, "share_of_its_oxygens_on_Hf": 0.5}}, "Si_O_Si_bridges": 45, "oxygens_on_one_Si": 6, "O_O_bonds": 0}, "structure_from_the_learned_potentials": {"cell_angstrom": [10.5, 10.5, 30.0], "elements": "O O O O O Si Si O O O O O O O Si O O Si O O O Si Si Si Si O O Si O O O Si O Si O O O O O O O Si O O O Si O Si O O Si Si O O Si O Si O O Si Si O O O Si O Si O O Si O Si O O O O Hf Hf O Hf Hf O O O O O O O O Hf O O Hf Hf O Hf O Hf Hf O O O Hf O Hf Hf O Hf O Hf O O O O Hf O Hf Hf O Hf O Hf O Hf O O O O O O O O O O O O O O O Hf Hf Hf O O O P O O O O P O O La O O O P O La O O O O P P O O P O", "tags": "00010000110000011110000101110100111110010010011010111110110100111001111021121221221111122221212221111121122211212212122211121112221211222121211211111111111111111111111111", "positions_angstrom": [[8.595, 2.858, 5.227], [7.49, 2.323, 7.538], [4.572, 2.184, 7.822], [4.469, 6.439, 11.982], [8.938, 7.068, 8.479], [7.246, 3.088, 6.129], [4.482, 1.883, 6.233], [7.182, 4.684, 6.411], [7.874, 3.046, 11.721], [4.871, 0.094, 9.401], [0.291, 10.341, 7.892], [3.583, 8.041, 5.776], [9.866, 8.601, 6.186], [5.073, 6.066, 6.34], [10.054, 2.414, 5.83], [10.033, 4.605, 11.601], [2.021, 5.38, 12.085], [4.747, 1.708, 9.361], [3.444, 2.016, 10.355], [5.875, 2.416, 5.549], [7.478, 7.368, 6.377], [3.532, 6.531, 6.38], [8.811, 2.454, 8.46], [4.431, 8.033, 11.864], [6.568, 6.095, 6.914], [8.806, 3.758, 9.372], [0.968, 1.866, 10.878], [4.927, 2.989, 13.694], [2.935, 6.519, 7.9], [3.457, 4.901, 9.995], [10.207, 0.818, 5.492], [3.209, 9.513, 6.363], [4.307, 4.009, 12.565], [10.109, 8.716, 11.702], [0.678, 9.464, 12.671], [2.646, 0.721, 12.439], [8.954, 1.132, 9.361], [2.65, 5.409, 5.566], [6.499, 6.269, 8.535], [6.024, 2.298, 10.132], [4.184, 0.282, 5.988], [2.167, 3.931, 6.107], [1.016, 5.706, 9.654], [8.343, 9.506, 8.004], [10.048, 2.59, 7.44], [7.674, 6.801, 9.534], [5.744, 1.898, 12.79], [9.527, 10.202, 8.902], [7.877, 5.695, 10.708], [0.786, 3.398, 5.404], [3.568, 5.127, 11.635], [2.183, 9.797, 13.166], [9.972, 9.389, 10.234], [4.053, 8.303, 10.297], [0.666, 5.71, 11.256], [2.064, 4.099, 7.741], [3.618, 9.581, 9.448], [3.245, 8.662, 12.767], [1.741, 9.798, 5.768], [8.626, 4.242, 10.894], [8.673, 8.107, 7.21], [3.147, 9.31, 7.966], [0.072, 7.179, 11.6], [5.836, 8.722, 12.308], [7.229, 9.157, 11.59], [3.262, 2.797, 5.702], [2.335, 5.307, 8.812], [7.282, 8.218, 10.248], [7.237, 0.285, 11.414], [6.76, 1.851, 11.53], [8.617, 8.791, 12.413], [0.245, 10.005, 6.302], [3.832, 2.806, 24.706], [4.278, 3.907, 18.933], [7.293, 7.343, 19.816], [1.391, 2.805, 24.766], [8.913, 1.093, 20.554], [2.54, 4.555, 24.341], [9.04, 8.054, 22.752], [1.156, 9.888, 19.187], [10.452, 6.304, 23.242], [9.081, 9.81, 24.702], [4.47, 6.329, 21.019], [2.108, 7.847, 19.447], [0.716, 6.256, 14.698], [4.885, 1.224, 19.167], [5.767, 2.969, 17.126], [9.08, 2.809, 24.705], [6.639, 2.807, 24.759], [2.539, 1.054, 24.34], [6.32, 1.057, 22.941], [7.237, 4.893, 19.393], [7.786, 4.556, 24.333], [3.418, 4.455, 20.656], [1.39, 9.803, 24.765], [10.453, 2.806, 23.236], [9.043, 1.063, 22.748], [5.617, 8.175, 16.836], [3.367, 1.202, 20.632], [7.431, 1.332, 18.885], [2.422, 2.804, 21.104], [2.171, 1.106, 18.908], [2.539, 8.053, 24.342], [4.792, 8.673, 18.828], [0.687, 6.545, 19.106], [5.201, 6.307, 23.232], [6.316, 4.557, 22.942], [7.787, 8.056, 24.334], [7.388, 1.556, 15.814], [6.051, 2.952, 19.404], [3.792, 1.057, 22.754], [9.857, 0.474, 18.842], [6.64, 6.307, 24.758], [3.833, 9.809, 24.712], [8.929, 8.287, 20.668], [3.791, 8.061, 22.755], [3.782, 8.19, 20.562], [7.789, 1.057, 24.332], [1.068, 1.056, 22.95], [10.455, 9.804, 23.235], [9.826, 6.273, 20.823], [9.046, 4.273, 20.624], [5.029, 2.856, 21.137], [5.202, 2.806, 23.233], [7.938, 3.893, 16.587], [1.737, 5.169, 19.935], [10.176, 2.74, 21.054], [1.066, 4.557, 22.955], [1.392, 6.304, 24.773], [3.835, 6.307, 24.709], [10.23, 9.893, 21.121], [6.64, 9.807, 24.76], [5.01, 9.808, 21.12], [2.449, 9.877, 20.79], [9.037, 4.563, 22.75], [3.788, 4.561, 22.752], [9.081, 6.306, 24.713], [7.673, 2.852, 20.78], [1.068, 8.051, 22.953], [6.095, 10.138, 19.378], [5.201, 9.808, 23.236], [8.578, 0.455, 17.204], [7.682, 9.904, 20.65], [6.317, 8.058, 22.943], [3.924, 2.519, 14.806], [2.247, 1.182, 10.963], [10.093, 8.31, 19.078], [5.967, 6.44, 17.863], [2.176, 4.516, 16.1], [6.92, 9.596, 17.548], [1.026, 5.444, 15.911], [8.488, 6.446, 17.809], [6.275, 3.576, 14.692], [3.301, 2.52, 17.065], [2.167, 9.92, 14.789], [9.674, 4.093, 18.501], [3.798, 0.246, 16.534], [2.869, 9.609, 16.185], [0.804, 6.384, 17.129], [9.084, 7.552, 15.657], [10.158, 4.518, 16.023], [1.741, 9.42, 17.194], [2.337, 10.306, 10.184], [3.741, 8.338, 16.017], [7.25, 6.29, 18.678], [9.441, 3.628, 17.069], [6.869, 7.691, 15.476], [9.786, 2.193, 16.833], [6.782, 2.925, 15.997], [9.414, 9.629, 16.132]]}, "structure_after_r2SCAN": {"cell_angstrom": [10.5, 10.5, 30.0], "elements": "O O O O O Si Si O O O O O O O Si O O Si O O O Si Si Si Si O O Si O O O Si O Si O O O O O O O Si O O O Si O Si O O Si Si O O Si O Si O O Si Si O O O Si O Si O O Si O Si O O O O Hf Hf O Hf Hf O O O O O O O O Hf O O Hf Hf O Hf O Hf Hf O O O Hf O Hf Hf O Hf O Hf O O O O Hf O Hf Hf O Hf O Hf O Hf O O O O O O O O O O O O O O O Hf Hf Hf O O O P O O O O P O O La O O O P O La O O O O P P O O P O", "tags": "00010000110000011110000101110100111110010010011010111110110100111001111021121221221111122221212221111121122211212212122211121112221211222121211211111111111111111111111111", "positions_angstrom": [[8.595, 2.858, 5.227], [7.49, 2.323, 7.538], [4.572, 2.184, 7.822], [4.353, 6.549, 12.06], [8.938, 7.068, 8.479], [7.246, 3.088, 6.129], [4.482, 1.883, 6.233], [7.182, 4.684, 6.411], [7.873, 3.053, 11.714], [4.858, 0.109, 9.436], [0.291, 10.341, 7.892], [3.583, 8.041, 5.776], [9.866, 8.601, 6.186], [5.073, 6.066, 6.34], [10.054, 2.414, 5.83], [10.011, 4.613, 11.59], [1.972, 5.429, 12.045], [4.759, 1.724, 9.351], [3.428, 2.099, 10.256], [5.875, 2.416, 5.549], [7.478, 7.368, 6.377], [3.532, 6.531, 6.38], [8.811, 2.454, 8.46], [4.354, 8.137, 11.873], [6.568, 6.095, 6.914], [8.781, 3.768, 9.36], [0.916, 2.011, 10.553], [4.848, 3.11, 13.502], [2.935, 6.519, 7.9], [3.469, 5.0, 9.963], [10.207, 0.818, 5.492], [3.209, 9.513, 6.363], [4.258, 4.033, 12.321], [10.071, 8.714, 11.668], [0.62, 9.525, 12.582], [2.462, 0.932, 12.284], [8.945, 1.13, 9.355], [2.65, 5.409, 5.566], [6.499, 6.269, 8.535], [6.046, 2.305, 10.103], [4.184, 0.282, 5.988], [2.167, 3.931, 6.107], [0.989, 5.685, 9.619], [8.343, 9.506, 8.004], [10.048, 2.59, 7.44], [7.672, 6.807, 9.53], [5.7, 1.942, 12.735], [9.527, 10.202, 8.902], [7.863, 5.704, 10.705], [0.786, 3.398, 5.404], [3.514, 5.24, 11.583], [2.093, 10.005, 13.032], [9.933, 9.391, 10.221], [3.958, 8.335, 10.304], [0.622, 5.724, 11.214], [2.064, 4.099, 7.741], [3.584, 9.62, 9.443], [3.223, 8.904, 12.737], [1.741, 9.798, 5.768], [8.609, 4.249, 10.881], [8.673, 8.107, 7.21], [3.147, 9.31, 7.966], [0.013, 7.193, 11.496], [5.791, 8.781, 12.244], [7.199, 9.182, 11.564], [3.262, 2.797, 5.702], [2.335, 5.307, 8.812], [7.282, 8.228, 10.238], [7.248, 0.306, 11.414], [6.758, 1.87, 11.516], [8.582, 8.783, 12.413], [0.245, 10.005, 6.302], [3.528, 3.496, 24.294], [3.979, 4.548, 18.52], [7.056, 7.993, 19.384], [1.086, 3.495, 24.354], [8.623, 1.785, 20.153], [2.235, 5.245, 23.929], [8.735, 8.744, 22.34], [0.873, 10.532, 18.882], [10.147, 6.994, 22.83], [8.776, 10.5, 24.29], [4.188, 6.998, 20.623], [1.797, 8.502, 19.155], [0.576, 6.816, 14.306], [4.607, 1.898, 18.728], [5.537, 3.594, 16.78], [8.775, 3.499, 24.293], [6.334, 3.497, 24.347], [2.234, 1.744, 23.928], [6.015, 1.747, 22.529], [6.972, 5.552, 18.949], [7.481, 5.246, 23.921], [3.113, 5.133, 20.231], [1.086, 10.493, 24.353], [10.149, 3.496, 22.824], [8.738, 1.753, 22.336], [5.314, 8.9, 16.444], [3.112, 1.88, 20.235], [7.174, 2.006, 18.516], [2.14, 3.472, 20.677], [1.929, 1.733, 18.493], [2.234, 8.743, 23.93], [4.572, 9.283, 18.493], [0.398, 7.21, 18.691], [4.897, 6.997, 22.82], [6.011, 5.247, 22.53], [7.482, 8.746, 23.922], [7.147, 2.091, 15.523], [5.788, 3.63, 19.01], [3.487, 1.747, 22.342], [9.613, 1.153, 18.474], [6.335, 6.997, 24.346], [3.528, 10.499, 24.3], [8.646, 8.954, 20.256], [3.486, 8.751, 22.343], [3.511, 8.855, 20.169], [7.484, 1.747, 23.92], [0.763, 1.746, 22.538], [10.15, 10.494, 22.823], [9.549, 6.957, 20.42], [8.766, 4.958, 20.21], [4.744, 3.523, 20.726], [4.897, 3.496, 22.821], [7.702, 4.484, 16.187], [1.419, 5.834, 19.546], [9.887, 3.425, 20.647], [0.761, 5.247, 22.543], [1.088, 6.994, 24.361], [3.53, 6.997, 24.297], [9.956, 10.564, 20.715], [6.336, 10.497, 24.348], [4.72, 10.521, 20.719], [2.178, 10.568, 20.436], [8.732, 5.252, 22.338], [3.484, 5.251, 22.34], [8.776, 6.996, 24.302], [7.39, 3.55, 20.391], [0.763, 8.741, 22.541], [5.829, 10.812, 18.99], [4.896, 10.498, 22.824], [8.368, 1.016, 16.848], [7.41, 10.574, 20.256], [6.013, 8.748, 22.531], [3.825, 2.665, 14.602], [2.17, 1.315, 10.779], [9.809, 8.987, 18.659], [5.751, 7.127, 17.404], [1.897, 4.969, 15.706], [6.732, 10.216, 17.236], [0.826, 5.996, 15.524], [8.276, 7.07, 17.396], [6.057, 4.007, 14.337], [3.083, 2.991, 16.763], [2.041, 10.337, 14.605], [9.422, 4.706, 18.097], [3.89, 0.32, 16.269], [2.698, 9.9, 15.973], [0.674, 6.939, 16.745], [8.785, 8.156, 15.218], [9.886, 5.169, 15.63], [1.551, 9.994, 16.952], [2.293, 10.393, 10.098], [3.341, 8.511, 15.816], [7.009, 6.953, 18.234], [9.214, 4.234, 16.668], [6.579, 8.446, 15.08], [9.555, 2.803, 16.416], [6.574, 3.471, 15.688], [9.205, 10.222, 15.741]]}, "run_times": ["melt and quench of 2 cells with the learned potential PET-MAD, 64 runs (170 atoms): 2,454 to 5,757 s each on 4 vCPUs (AMD EPYC, Intel Xeon).", "r²SCAN relaxation, 128 runs (170 atoms): 108 to 1,222 s each on 16 vCPUs (AMD EPYC, Intel Xeon).", "HSE06 single point, 4 runs (170 atoms): 408 to 921 s each on 16 vCPUs (AMD EPYC, Intel Xeon)."]}